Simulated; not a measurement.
{"subject": "A step of wet etching: the Ga–O bond of Ga(OH)F(H₂O)–OGa(OH)₂(H₂O), attacked in water by water, with 3 further water molecules", "context": "The cluster is a free molecule that stands for one site of Ga₂O₃, with no lattice to hold it. A metal starts with at most four neighbours here, fewer than it has in many solids, and so may react far more easily than its film. Its levels include its uptake of water, which is taken to be fast, so they aren't like for like with a nonmetal's. It can take up only the case's own few waters, which it shares with any second metal, so it may still have too few. The etchant is met in rinses and every aqueous bath. Clusters and etchants are crossed systematically, so this needn't be a workable etch, and one step's rate isn't a film's etch rate.", "cluster_smiles": "[OH][Ga]([OH])(<-[OH2])[O:2][Ga:1]([OH])(<-[OH2])[F]", "etchant_smiles": "[OH2:3]", "numbered_atoms": "1 is the centre, 2 leaves it, and 3 or an atom like it attacks. Protons on N, O, S and halogens are free to move, so the names are of the starting forms.", "total_charge": 0, "method": {"search": "A learned potential (OrbMol-v2), with a correction for the solvent that we fitted to DFT, searched at random for the complexes, intermediates and saddles, with protons passing directly or by way of the other molecules. It kept only paths on which the named etchant breaks the named bond, though a water may bind the centre too, and which leave the cluster's other bonds whole. So an attack by another of the molecules, on another bond or on a capping group may be faster. It also left out structures with a further bridge to a metal, which can be much lower. Most of that search ran on a quicker network that we taught to copy the potential, which then refined the lowest. A second search tried more of the waters on each metal, and other ways of sharing them and their protons, at the minima and saddles of the likelier paths, and a third did so again at those that then seemed to decide the barrier. DFT converged those that seemed clearly lower, and ωB97M-V chose among them. B3LYP-D4 binds each of a metal's ligands about 10 kJ/mol more weakly than ωB97M-V. That, and its liking for H₃O⁺, were then allowed for in choosing those forms, the paths and the side wells. All structures are closed shells, so no path by way of radicals, or of the solid's own electrons and holes, was searched.", "structures_and_vibrations": "B3LYP-D4 in PySCF, in a C-PCM continuum of water with SMD's radii (but at least 2 Å for metals), then converged the lowest candidates, followed each saddle downhill to both its ends by relaxations in short steps, and gave the vibrations, by differences of its forces. Its basis is def2-SVP on H to F, and def2-TZVP on heavier atoms without the main groups' f functions, with diffuse functions on N, chalcogens and halogens. Every structure, vibration and energy here is from DFT or beyond. ", "energies": "Final energies are single points by PySCF, in the def2-TZVPD basis with density fitting, in SMD's continuum of water at 25 °C, with SMD18's radii for Br and I and at least 2 Å for each metal. Elements past Kr have def2's scalar-relativistic core potentials, and there is no other relativity, no spin–orbit coupling and no counterpoise correction. The second continuum is C-PCM, with 1.2 times the van der Waals radii (1.32 Å for H, and at least 2.4 Å for metals) and no surface tensions. The values in a vacuum are on the same structures. There most ions with two or more negative charges don't bind their last electrons, which only the basis holds in. CCSD(T) is a composite estimate of its basis limit in a vacuum, with ωB97M-V's solvation energy added: Hartree–Fock in quadruple zeta, MP2's correlation extrapolated from triple and quadruple zeta (both by PySCF), and Psi4's DLPNO-CCSD(T) less its local MP2 in triple zeta, with its normal cut-offs, but for a tight one on pairs and looser ones on triples. The bases are jun-cc-pV(n+d)Z for H, B to F and Al to Cl, cc-pwCVnZ for the d block, and aug-cc-pwCVnZ less its highest diffuse shell for the heavier p block, with core potentials from Cu on. The d block's outer cores and the heavier p block's d shells are correlated, and other cores are frozen. On 14 small reactions of ours, the local approximation was 0.014 eV (0.6% of their mean size) from canonical CCSD(T) on average, and at most 0.04 eV (3%), and bound every complex a little too weakly.", "charges_and_bond_orders": "Charges, Wiberg's bond orders (both in intrinsic atomic orbitals) and frontier levels are ωB97M-V's in SMD. Atoms are numbered by their lines in that point's own structure, and angles are in degrees.", "free_energies": "A free energy adds to each method's energy the zero-point and thermal terms of a rigid rotor and harmonic oscillator, with Grimme's free-rotor entropy for soft modes, at 1 mol/L. Each state is the lowest arrangement that was found for it, with no symmetry number or entropy of conformers, so values are for one bond. Changes of conformer and of hydrogen bonds, the moves of protons away from an intermediate's centre or within the reactants' and products' complexes, and a metal's uptake of water are all taken to be fast.", "barriers_and_rates": "The barrier is the largest rise in free energy along the path, from the separate reactants, their complex, or any intermediate that is reached before that rise's top. B3LYP-D4, with estimated thermal terms, judges which minima off the path are so reached. But where such a minimum seemed deep enough to raise the barrier, and its way in lay within about 30 kJ/mol of that top, ωB97M-V at 25 °C settles it for all methods. Every method's barrier is along the path that is lowest by ωB97M-V, which needn't be its own lowest. Rates are Eyring's, with no tunnelling or recrossing. The continuum is that of pure water at 25 °C at every temperature, which is a rough stand-in for a hot or concentrated bath, and its own entropy is counted in the energy. Bringing molecules together costs a gas's entropy here, so a barrier from the separate reactants probably grows too fast with temperature, by roughly 15 kJ/mol in 100 K, and these rates give no reliable activation energy."}, "known_errors": "These calculations missed their check against measurements, in every method. On 31 measured rates of molecules in water, ωB97M-V's barriers are 13 kJ/mol (17%) off on average, which is over a hundredfold in rate. It orders 49 of 53 clearly different pairs of molecules' rates rightly, but its differences are about as far off as the measured ones are large. Against 19 etch rates of Si, Ge and their compounds, each taken as one site's barrier, it's 27 kJ/mol (30%) off, and orders only 16 of 21 clear pairs rightly, so it doesn't predict selectivities. Its 22 activation energies are 30 kJ/mol (51%) too low on average. No molecule tested an oxidation, fluoride's attack on Si, or any bond of Si or Ge but Si–O, and nothing tested HfO₂, ZrO₂, a low-k film or any III–V compound but AlN. For metals, ωB97M-V's barriers are 15 kJ/mol (29%) too low on average for eight exchanges on dissolved Al and Ga. Against nine etch rates of metals' oxides they are 44 (54%) too low, and order only 8 of 14 clear pairs rightly. In our own tests, three new searches in place of the one, with an earlier and less thorough way of following them up, moved 102 barriers by 4 kJ/mol (6%) on average, 13 of them by over 10, and by at most 26. Converging and vibrating the structures again in a triple-zeta basis on every atom moved 21 smaller cases' barriers by 1.2 kJ/mol (1.4%) on average, and by at most 4. The forces leave out the grid's response. Adding it, on a finer grid, moved 34 structures' free energies by 0.3 kJ/mol on average (0.4% of a typical barrier), and by at most 3.", "separate_reactants": {"about": "The zero of every level is the cluster alone at 1 mol/L, and the etchant together with its waters at 13.8 mol/L, which is pure water's 55.3 shared among such clusters, each in the continuum. The cluster's form has OH(Ga) and OH(Ga)(Ga) in place of the named form's O(Ga)(Ga) and OH₂(Ga), since none was found that is clearly lower by ωB97M-V. Its metal has taken up no more water there, so the other levels include any that it then binds.", "cluster": {"centre": "Ga6", "centre's_charge": 1.46, "centre's_neighbours": [{"atoms": "Ga6–O5", "group": "OH(Ga), which leaves", "length_ang": 1.92, "bond_order": 0.47, "charge": -0.82, "hydrogen_bonds_accepted": 0}, {"atoms": "Ga6–O7", "group": "OH", "length_ang": 1.855, "bond_order": 0.61, "charge": -0.85, "hydrogen_bonds_accepted": 1, "angle_from_the_leaving_atom": 100}, {"atoms": "Ga6–O8", "group": "OH", "length_ang": 1.824, "bond_order": 0.72, "charge": -0.93, "hydrogen_bonds_accepted": 0, "angle_from_the_leaving_atom": 113}, {"atoms": "Ga6–F9", "group": "F", "length_ang": 1.818, "bond_order": 0.58, "charge": -0.64, "hydrogen_bonds_accepted": 0, "angle_from_the_leaving_atom": 103}], "highest_filled_eV": -11.099, "lowest_empty_eV": 0.247}, "etchant_with_its_waters": {"molecules": "4 H₂O", "highest_filled_eV": -11.552}}, "mechanism": "hydrolysis, in which the metal's uptake of water isn't counted as a step of its own", "lowest_path_found": [{"point": "the reactants' complex", "molecules": "Ga₂H₇O₆F + 4 H₂O", "free_energy_at_25_C_kJ_per_mol": {"ωB97M-V": -8.7, "PBE0-D3(BJ)": -17.1, "r²SCAN-D4": -21.4, "LC-ωPBE-D3(BJ)": -9.1, "ωB97M-V in C-PCM": -17.5}, "energy_without_thermal_terms_by_ωB97M-V_kJ_per_mol": -72.9, "centre": "Ga6", "centre's_charge": 1.43, "centre's_neighbours": [{"atoms": "Ga6–O5", "group": "OH(Ga), which leaves", "length_ang": 1.897, "bond_order": 0.5, "charge": -0.84, "hydrogen_bonds_accepted": 0}, {"atoms": "Ga6–O7", "group": "OH", "length_ang": 1.841, "bond_order": 0.66, "charge": -0.89, "hydrogen_bonds_accepted": 1, "angle_from_the_leaving_atom": 106}, {"atoms": "Ga6–O8", "group": "OH", "length_ang": 1.842, "bond_order": 0.65, "charge": -0.88, "hydrogen_bonds_accepted": 1, "angle_from_the_leaving_atom": 110}, {"atoms": "Ga6–F9", "group": "F", "length_ang": 1.826, "bond_order": 0.57, "charge": -0.64, "hydrogen_bonds_accepted": 0, "angle_from_the_leaving_atom": 104}]}, {"point": "saddle 1", "what": "Between the two ends of its descents, Ga6–O5 breaks.", "unstable_mode_per_cm": "80i", "that_mode_mostly_changes": ["O5–Ga6"], "free_energy_at_25_C_kJ_per_mol": {"ωB97M-V": 18.0, "PBE0-D3(BJ)": 14.1, "r²SCAN-D4": 5.4, "LC-ωPBE-D3(BJ)": 21.4, "ωB97M-V in C-PCM": 11.2}, "energy_without_thermal_terms_by_ωB97M-V_kJ_per_mol": -49.8, "centre": "Ga6", "centre's_charge": 1.4, "centre's_neighbours": [{"atoms": "Ga6–O5", "group": "OH(Ga), which leaves", "length_ang": 2.827, "bond_order": 0.1, "charge": -0.89, "hydrogen_bonds_accepted": 0}, {"atoms": "Ga6–O7", "group": "OH", "length_ang": 1.855, "bond_order": 0.62, "charge": -0.87, "hydrogen_bonds_accepted": 1, "angle_from_the_leaving_atom": 77}, {"atoms": "Ga6–O8", "group": "OH", "length_ang": 1.821, "bond_order": 0.73, "charge": -0.93, "hydrogen_bonds_accepted": 0, "angle_from_the_leaving_atom": 72}, {"atoms": "Ga6–F9", "group": "F", "length_ang": 1.854, "bond_order": 0.52, "charge": -0.62, "hydrogen_bonds_accepted": 1, "angle_from_the_leaving_atom": 176}, {"atoms": "Ga6–O11", "group": "OH₂", "length_ang": 1.938, "bond_order": 0.46, "charge": -0.72, "hydrogen_bonds_accepted": 0, "angle_from_the_leaving_atom": 85}]}, {"point": "the products' complex", "molecules": "GaH₅O₄ + GaH₄O₃F + 3 H₂O", "free_energy_at_25_C_kJ_per_mol": {"ωB97M-V": 2.1, "PBE0-D3(BJ)": -10.1, "r²SCAN-D4": -14.4, "LC-ωPBE-D3(BJ)": 0.1, "ωB97M-V in C-PCM": -6.8}, "energy_without_thermal_terms_by_ωB97M-V_kJ_per_mol": -61.1, "centre": "Ga6", "centre's_charge": 1.45, "centre's_neighbours": [{"atoms": "Ga6–O5", "group": "OH(Ga), which leaves", "length_ang": 3.623, "bond_order": 0, "charge": -0.87, "hydrogen_bonds_accepted": 1}, {"atoms": "Ga6–O7", "group": "OH", "length_ang": 1.836, "bond_order": 0.67, "charge": -0.88, "hydrogen_bonds_accepted": 1}, {"atoms": "Ga6–O8", "group": "OH₂", "length_ang": 1.912, "bond_order": 0.49, "charge": -0.74, "hydrogen_bonds_accepted": 0}, {"atoms": "Ga6–F9", "group": "F", "length_ang": 1.819, "bond_order": 0.59, "charge": -0.63, "hydrogen_bonds_accepted": 0}, {"atoms": "Ga6–O13", "group": "OH", "length_ang": 1.85, "bond_order": 0.63, "charge": -0.87, "hydrogen_bonds_accepted": 1}]}], "net_reaction": {"about": "That bond's reaction with the neutral reagent, between separate molecules in the continuum with no explicit water, each at 1 mol/L but for water, which is pure. The form of [OH][Ga]([OH])(<-[OH2])[O][Ga]([OH])(<-[OH2])[F] that is used has OH(Ga) and OH(Ga)(Ga) in place of the named form's O(Ga)(Ga) and OH₂(Ga), since none was found that is clearly lower by ωB97M-V. Against eight measured equilibria, ωB97M-V's net reactions are 28 kJ/mol (109%) too favourable for the four in which HF replaces a borate's OH, and 6 (47%) off on average for the rest.", "smiles": "O + [OH][Ga]([OH])(<-[OH2])[O][Ga]([OH])(<-[OH2])[F] >> [OH][Ga]([OH])(<-[OH2])[F] + [OH][Ga]([OH])([OH])<-[OH2]", "free_energy_at_25_C_kJ_per_mol": {"ωB97M-V": 33.9, "PBE0-D3(BJ)": 39.5, "r²SCAN-D4": 39.3, "LC-ωPBE-D3(BJ)": 37.8, "CCSD(T)": 30.4, "ωB97M-V in C-PCM": 42.1}, "energy_without_thermal_terms_by_ωB97M-V_kJ_per_mol": 61.0}, "starts_in_the_search": 12923, "series": ["M(OH)F(H₂O)–OM(OH)₂(H₂O), in which what changes is the element M", "Ga(OH)F(H₂O)–OGa(OH)₂(H₂O) with each etchant"], "structures_ang": {"the separate cluster": ["O 0.891 -0.747 2.674", "Ga -0.085 0.346 1.592", "O -1.341 1.393 2.392", "O 1.098 1.487 0.544", "O -0.865 -0.582 0.114", "Ga -0.437 -0.618 -1.757", "O 0.762 0.796 -1.840", "O 0.236 -2.221 -2.307", "F -2.008 -0.177 -2.559", "H 1.490 -1.316 2.167", "H -1.280 1.352 3.359", "H 0.961 2.441 0.674", "H -1.562 -1.206 0.376", "H 1.567 0.588 -2.339", "H -0.465 -2.820 -2.608", "H 1.038 1.284 -0.482"], "the reactants' complex": ["O 1.424 1.310 1.945", "Ga 1.234 -0.259 1.001", "O 2.129 -1.784 1.447", "O 1.709 0.304 -0.775", "O -0.595 -0.743 0.892", "Ga -1.462 -1.582 -0.572", "O -1.947 -0.224 -1.716", "O -0.357 -2.842 -1.335", "F -2.936 -2.358 0.176", "O -0.195 1.824 -1.596", "O 1.823 -1.724 -2.384", "O -0.473 2.933 0.945", "O -2.241 1.070 1.837", "H 1.332 1.182 2.901", "H 3.079 -1.628 1.554", "H 0.999 0.937 -1.162", "H 1.810 -0.470 -1.426", "H -2.181 -0.539 -2.602", "H -0.155 -3.570 -0.728", "H -1.208 -0.067 1.322", "H -0.389 2.311 -0.763", "H -0.901 1.128 -1.673", "H 2.596 -2.283 -2.215", "H 1.042 -2.225 -2.012", "H 0.292 2.456 1.369", "H -0.382 3.869 1.177", "H -2.316 1.097 2.803", "H -1.727 1.878 1.591"], "saddle 1": ["O -2.535 0.310 0.638", "Ga -2.014 1.628 -0.564", "O -3.393 2.300 -1.558", "O -0.690 0.830 -1.761", "O -0.941 2.664 0.523", "Ga 1.143 0.955 1.377", "O 1.501 1.153 -0.432", "O 1.030 2.328 2.568", "F 2.567 -0.059 1.994", "O 3.026 -2.015 0.202", "O -0.256 -0.365 1.612", "O 0.389 -2.533 0.252", "O -1.007 -1.761 -1.976", "H -2.997 -0.435 0.226", "H -3.079 2.932 -2.222", "H -0.821 -0.162 -1.903", "H 0.223 0.932 -1.314", "H 2.214 0.557 -0.711", "H -0.504 3.378 0.037", "H 0.277 2.871 2.282", "H 3.620 -2.701 0.543", "H 2.990 -1.325 0.903", "H -0.028 -1.231 1.153", "H -1.195 -0.120 1.273", "H 0.198 -3.395 0.653", "H 1.382 -2.463 0.198", "H -0.480 -2.119 -1.220", "H -0.620 -2.154 -2.773"], "the products' complex": ["O -1.161 1.683 2.080", "Ga -0.648 -0.069 1.800", "O -0.667 -1.220 3.233", "O 1.247 -0.068 1.384", "O -1.574 -0.613 0.284", "Ga 0.648 0.937 -2.120", "O 0.753 -0.786 -2.745", "O -1.158 1.104 -1.518", "F 0.793 2.204 -3.417", "O -0.101 -2.606 -0.977", "O -1.429 3.236 -0.055", "O 1.947 -2.523 0.800", "O 1.827 1.282 -0.736", "H -0.784 2.063 2.888", "H -1.571 -1.417 3.520", "H 1.491 0.491 0.565", "H 1.580 -1.005 1.204", "H 1.640 -1.011 -3.064", "H -1.317 1.985 -1.040", "H -1.380 0.375 -0.799", "H 0.216 -1.985 -1.692", "H -0.429 -3.397 -1.428", "H -1.347 2.730 0.804", "H -1.177 -1.429 -0.095", "H 1.210 -2.703 0.161", "H 1.796 -3.125 1.544", "H -2.310 3.638 -0.040", "H 1.904 2.229 -0.541"]}, "run_times": ["search by a learned potential (OrbMol-v2) plus a model of solvation (28 atoms): 864 s on 32 vCPUs (AMD EPYC).", "convergence of saddles, with the descents to their ends, by B3LYP-D4 in C-PCM water, in PySCF (28 atoms): 677 s on 16 vCPUs (AMD EPYC).", "relaxation of the lowest candidates by B3LYP-D4 in C-PCM water, in PySCF, 2 runs (28 atoms): 385 to 598 s each on 16 vCPUs (AMD EPYC).", "search by a learned potential (OrbMol-v2) plus a model of solvation, 7 runs (12 to 28 atoms): 115 to 984 s each on 16 vCPUs (AMD EPYC).", "vibrations by B3LYP-D4 in C-PCM water, in PySCF, 3 runs (28 atoms): 541 to 763 s each on 32 vCPUs (AMD EPYC, Intel Xeon).", "def2-TZVPD single points in PySCF, in four functionals in SMD water, and in ωB97M-V also in C-PCM and a vacuum, 3 runs (28 atoms): 753 to 781 s each on 8 vCPUs (AMD EPYC).", "relaxation of the lowest candidates by B3LYP-D4 in C-PCM water, in PySCF, 2 runs (16 atoms): 171 to 326 s each on 8 vCPUs (AMD EPYC, Intel Xeon).", "vibrations by B3LYP-D4 in C-PCM water, in PySCF, 2 runs (16 atoms): 312 to 379 s each on 16 vCPUs (AMD EPYC).", "def2-TZVPD single points in PySCF, in four functionals in SMD water, and in ωB97M-V also in C-PCM and a vacuum, 6 runs (3 to 16 atoms): 18 to 445 s each on 4 vCPUs (AMD EPYC, Intel Xeon).", "relaxation of the lowest candidates by B3LYP-D4 in C-PCM water, in PySCF, 4 runs (3 to 12 atoms): 17 to 134 s each on 4 vCPUs (AMD EPYC).", "vibrations by B3LYP-D4 in C-PCM water, in PySCF, 4 runs (3 to 12 atoms): 7 to 235 s each on 4 vCPUs (AMD EPYC, Intel Xeon).", "search by a learned potential (OrbMol-v2) plus a model of solvation, 3 runs (3 to 10 atoms): 10 to 220 s each on 4 vCPUs (AMD EPYC)."]}